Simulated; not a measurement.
{"material": "amorphous Ta₂Ti₂O₉ on GaN", "family": "amorphous insulators on GaN and silicon carbide", "design": {"channel": "GaN", "host": "Ta", "guest": "Ti", "share": 0.5, "nitrogen": 0}, "what": "one cell of amorphous Ta₂Ti₂O₉", "formula": "Ta16Ti16O72", "method": "Quenched from the melt with the learned potential PET-MAD, which also gave the vibrations, and relaxed with its cell in r²SCAN (our DFT code). The gap with vibrations is from one snapshot, so its difference from the gap at rest is noisy. A gap is at Γ. It passes over one filled level for every 20 anions, and up to as many empty ones that are spread over fewer than ten atoms. The optical permittivity is from r²SCAN in VASP.", "check_against_measurements": {"summary": "Barriers for holes were compared with 18 photoemission values from three groups, mostly of simple oxides on GaN. A change of insulator within one group's values was 0.63 eV off, against 1.03 eV for predicting no change, but among the metal oxides alone it was hardly better than predicting no change. Barriers for electrons failed the same check (1.6 eV off, no better than no change), and oxynitrides, the interface's own dipole and the other properties are unchecked.", "properties": {"barrier for holes": {"bar": "missed, with an error in a change of 0.63 eV, where 0.5 was allowed and predicting no change gives 1.03", "least_change_taken_as_resolved": "0.65 eV"}}, "failed": {"barrier for electrons": "an error in a change of 1.63 eV, against a bar of 0.50 and 1.60 for predicting no change"}}, "caveats": ["The hybrid's gaps of these glasses can miss those of real films by about 2 eV either way. Silica's is 9.9 eV against a measured 8.9 (Afanas'ev and Stesmans, 2000), and MgO's barriers on GaN are 2.3 eV for holes and 0.1 for electrons, against a measured 1.2 and 2.8 (Supardan and colleagues, 2019)."], "caution": "Some of these results are doubtful; see the notes after them.", "quench_ps": 14.1, "partly_crystallised": false, "density_g_cm3": 5.199, "optical_permittivity_zz": 4.329, "gap_ev": {"r2scan": 3.571, "hse06": 4.776, "dielectric_dependent_pbe0": 5.361, "dielectric_dependent_pbe0_with_vibrations": 5.239}, "cations": {"Ta": {"anions_around": 5.5, "median_bond_angstrom": 1.934}, "Ti": {"anions_around": 5.375, "median_bond_angstrom": 1.916}}, "largest_force_left_ev_angstrom": 0.056, "structure_from_learned_potential": {"lattice_angstrom": [[11.557, 0.0, 0.0], [0.0, 11.557, 0.0], [0.0, 0.0, 11.557]], "sites_fractional": [["O", 0.7585, 0.588, 0.4135], ["Ta", 0.433, 0.5365, 0.5806], ["Ti", 0.4997, 0.2985, 0.0071], ["Ta", 0.9701, 0.9426, 0.2516], ["O", 0.5176, 0.4629, 0.9687], ["O", 0.0858, 0.7991, 0.7062], ["O", 0.977, 0.7608, 0.2993], ["Ta", 0.8214, 0.2207, 0.2555], ["Ta", 0.8477, 0.2856, 0.644], ["O", 0.3037, 0.7989, 0.7411], ["O", 0.4804, 0.7326, 0.2979], ["O", 0.5536, 0.4775, 0.6712], ["Ta", 0.2283, 0.9373, 0.0703], ["Ti", 0.5197, 0.8332, 0.5173], ["O", 0.6693, 0.57, 0.8734], ["O", 0.881, 0.3011, 0.1216], ["O", 0.8653, 0.3922, 0.5299], ["O", 0.6807, 0.1516, 0.2278], ["Ti", 0.8402, 0.7393, 0.4307], ["O", 0.0902, 0.8961, 0.1429], ["Ti", 0.2423, 0.944, 0.7514], ["Ta", 0.6169, 0.4263, 0.8197], ["O", 0.1612, 0.6296, 0.5677], ["O", 0.656, 0.0588, 0.7849], ["O", 0.9978, 0.6638, 0.0268], ["O", 0.7647, 0.6665, 0.0554], ["O", 0.2327, 0.9749, 0.5885], ["O", 0.5626, 0.7274, 0.0508], ["O", 0.4402, 0.698, 0.5481], ["Ta", 0.3839, 0.2475, 0.5096], ["O", 0.234, 0.0956, 0.0616], ["O", 0.1932, 0.8163, 0.4213], ["Ti", 0.8181, 0.0404, 0.4823], ["O", 0.8659, 0.172, 0.824], ["O", 0.4207, 0.9189, 0.416], ["O", 0.5817, 0.9341, 0.1883], ["O", 0.357, 0.0499, 0.7868], ["Ta", 0.9552, 0.8902, 0.6857], ["O", 0.8712, 0.7951, 0.5792], ["O", 0.8539, 0.9164, 0.3788], ["O", 0.501, 0.1597, 0.5824], ["O", 0.8596, 0.8589, 0.1343], ["Ti", 0.8889, 0.4737, 0.3837], ["O", 0.1857, 0.5928, 0.3311], ["O", 0.1599, 0.4002, 0.9509], ["O", 0.0848, 0.0029, 0.3598], ["Ta", 0.235, 0.9763, 0.4241], ["O", 0.8597, 0.9134, 0.8136], ["O", 0.7529, 0.1616, 0.5985], ["Ta", 0.2047, 0.6691, 0.7172], ["O", 0.7586, 0.3734, 0.7473], ["O", 0.523, 0.5229, 0.4178], ["Ti", 0.6438, 0.067, 0.0941], ["O", 0.1607, 0.2951, 0.1688], ["O", 0.1931, 0.1996, 0.8377], ["O", 0.1214, 0.5989, 0.8362], ["O", 0.936, 0.0158, 0.5841], ["O", 0.7285, 0.7401, 0.2547], ["O", 0.9297, 0.4279, 0.928], ["Ta", 0.9054, 0.6877, 0.1526], ["O", 0.3471, 0.2714, 0.9716], ["O", 0.2961, 0.9716, 0.2556], ["O", 0.7874, 0.365, 0.3209], ["O", 0.2064, 0.9083, 0.9166], ["O", 0.6677, 0.9879, 0.5008], ["Ti", 0.4804, 0.4095, 0.2856], ["Ti", 0.3579, 0.2063, 0.8032], ["Ti", 0.7697, 0.0303, 0.8778], ["Ti", 0.1104, 0.6826, 0.4245], ["O", 0.6944, 0.3341, 0.9559], ["O", 0.0727, 0.0139, 0.7601], ["Ta", 0.1622, 0.4452, 0.2507], ["O", 0.5144, 0.3253, 0.1569], ["O", 0.9194, 0.0847, 0.2008], ["Ta", 0.8529, 0.2871, 0.9639], ["O", 0.894, 0.5509, 0.2322], ["Ta", 0.1788, 0.2507, 0.0148], ["O", 0.9558, 0.625, 0.4565], ["O", 0.4879, 0.2906, 0.3874], ["O", 0.533, 0.1356, 0.0228], ["Ta", 0.6174, 0.6352, 0.3359], ["O", 0.8693, 0.1629, 0.4024], ["O", 0.5081, 0.2906, 0.8245], ["Ti", 0.0443, 0.1625, 0.7997], ["O", 0.1166, 0.5186, 0.121], ["O", 0.333, 0.5625, 0.7078], ["O", 0.7733, 0.1277, 0.0129], ["O", 0.6895, 0.9346, 0.9948], ["O", 0.5242, 0.9164, 0.6472], ["O", 0.0061, 0.2564, 0.677], ["Ti", 0.6039, 0.0544, 0.631], ["O", 0.6506, 0.761, 0.4624], ["O", 0.3475, 0.4159, 0.5139], ["O", 0.596, 0.5379, 0.2003], ["Ti", 0.6172, 0.5865, 0.029], ["Ti", 0.0595, 0.5214, 0.9615], ["Ta", 0.4373, 0.8777, 0.244], ["O", 0.3224, 0.2629, 0.6668], ["O", 0.0344, 0.4105, 0.3491], ["O", 0.3633, 0.8428, 0.1012], ["O", 0.3303, 0.431, 0.2632], ["O", 0.0222, 0.2041, 0.9648], ["O", 0.2845, 0.1467, 0.4363], ["Ti", 0.694, 0.8114, 0.1027]]}, "structure_after_r2scan": {"lattice_angstrom": [[11.362, -0.394, -0.153], [-0.394, 11.625, -0.005], [-0.153, -0.005, 11.654]], "sites_fractional": [["O", 0.7476, 0.5832, 0.4056], ["Ta", 0.4291, 0.5368, 0.5775], ["Ti", 0.5127, 0.2927, 0.0105], ["Ta", 0.9715, 0.9509, 0.2578], ["O", 0.5227, 0.4563, 0.9638], ["O", 0.087, 0.8078, 0.7292], ["O", 0.9751, 0.765, 0.3073], ["Ta", 0.8552, 0.244, 0.2675], ["Ta", 0.846, 0.2891, 0.6414], ["O", 0.3103, 0.8008, 0.7556], ["O", 0.4752, 0.7355, 0.2964], ["O", 0.5463, 0.4817, 0.675], ["Ta", 0.2274, 0.9431, 0.0797], ["Ti", 0.5306, 0.8378, 0.5136], ["O", 0.6775, 0.5717, 0.8741], ["O", 0.8873, 0.304, 0.115], ["O", 0.8618, 0.3946, 0.526], ["O", 0.7137, 0.1553, 0.221], ["Ti", 0.8358, 0.7394, 0.4292], ["O", 0.0879, 0.8976, 0.1483], ["Ti", 0.235, 0.9362, 0.7657], ["Ta", 0.6212, 0.4273, 0.8167], ["O", 0.1457, 0.6641, 0.5703], ["O", 0.6473, 0.0563, 0.7869], ["O", 0.009, 0.6629, 0.0375], ["O", 0.767, 0.6692, 0.0588], ["O", 0.2322, 0.9506, 0.5854], ["O", 0.5625, 0.7226, 0.0429], ["O", 0.4485, 0.6974, 0.543], ["Ta", 0.3831, 0.2447, 0.5106], ["O", 0.2269, 0.0996, 0.0595], ["O", 0.2118, 0.8032, 0.3871], ["Ti", 0.8157, 0.0408, 0.4816], ["O", 0.8623, 0.1758, 0.8143], ["O", 0.4271, 0.9187, 0.4146], ["O", 0.5888, 0.9328, 0.1875], ["O", 0.3496, 0.0532, 0.7875], ["Ta", 0.9565, 0.8938, 0.6901], ["O", 0.8825, 0.7943, 0.5745], ["O", 0.8503, 0.9223, 0.3773], ["O", 0.5, 0.1592, 0.5838], ["O", 0.8632, 0.8621, 0.1363], ["Ti", 0.8698, 0.4792, 0.3818], ["O", 0.1611, 0.5572, 0.3616], ["O", 0.1749, 0.4103, 0.9626], ["O", 0.0927, 0.9887, 0.3707], ["Ta", 0.2471, 0.9625, 0.4299], ["O", 0.8519, 0.912, 0.8074], ["O", 0.7474, 0.1599, 0.5981], ["Ta", 0.2038, 0.6755, 0.7202], ["O", 0.7582, 0.3751, 0.7417], ["O", 0.5127, 0.5241, 0.4144], ["Ti", 0.6582, 0.069, 0.0991], ["O", 0.1516, 0.2865, 0.1648], ["O", 0.1917, 0.2143, 0.835], ["O", 0.126, 0.6015, 0.8414], ["O", 0.928, 0.0184, 0.59], ["O", 0.7271, 0.7419, 0.2547], ["O", 0.94, 0.4301, 0.9236], ["Ta", 0.9114, 0.6921, 0.1543], ["O", 0.3551, 0.2665, 0.97], ["O", 0.3105, 0.9834, 0.2474], ["O", 0.7665, 0.3659, 0.3161], ["O", 0.2056, 0.9104, 0.9235], ["O", 0.6595, 0.9814, 0.503], ["Ti", 0.4732, 0.4051, 0.286], ["Ti", 0.3566, 0.2088, 0.8008], ["Ti", 0.7663, 0.0263, 0.875], ["Ti", 0.1055, 0.6815, 0.4185], ["O", 0.6969, 0.3322, 0.9531], ["O", 0.0764, 0.0211, 0.7564], ["Ta", 0.1472, 0.4271, 0.255], ["O", 0.5096, 0.3249, 0.1573], ["O", 0.9417, 0.0973, 0.2162], ["Ta", 0.8567, 0.2863, 0.9598], ["O", 0.8948, 0.5557, 0.2326], ["Ta", 0.1848, 0.2555, 0.0116], ["O", 0.9472, 0.6211, 0.4539], ["O", 0.4879, 0.2921, 0.3897], ["O", 0.5439, 0.1346, 0.0293], ["Ta", 0.6048, 0.6394, 0.3304], ["O", 0.8727, 0.1708, 0.4148], ["O", 0.51, 0.2879, 0.82], ["Ti", 0.0404, 0.1688, 0.7924], ["O", 0.1182, 0.5141, 0.1332], ["O", 0.3195, 0.566, 0.6921], ["O", 0.7851, 0.1254, 0.0054], ["O", 0.6924, 0.9331, 0.9958], ["O", 0.5168, 0.913, 0.6451], ["O", 0.0072, 0.266, 0.6733], ["Ti", 0.5991, 0.055, 0.6317], ["O", 0.6608, 0.7589, 0.4601], ["O", 0.3425, 0.4093, 0.5118], ["O", 0.5839, 0.5411, 0.198], ["Ti", 0.6174, 0.5857, 0.0251], ["Ti", 0.0703, 0.5238, 0.9688], ["Ta", 0.4373, 0.8807, 0.2407], ["O", 0.3195, 0.2583, 0.6623], ["O", 0.9955, 0.369, 0.3219], ["O", 0.356, 0.8386, 0.1029], ["O", 0.3194, 0.4211, 0.2682], ["O", 0.0226, 0.2095, 0.9557], ["O", 0.285, 0.1361, 0.4366], ["Ti", 0.6958, 0.813, 0.104]]}, "notes_on_the_results": {"known_limit": "Against 12 measured cases on GaN and SiC, ten of this method's conduction edges were within about 0.8 eV, as often high as low. MgO's was about 3 eV too low, and that of an oxide of Al and Ti 1.5 eV too high. So a change in the barrier for electrons between insulators was no better than predicting none. "}, "run_times": ["r²SCAN and HSE06 on the channel's crystal in our DFT code (4 atoms): 11 s on 16 vCPUs (Intel Xeon).", "melt, quench and vibrations of the glass with PET-MAD, 6 runs (104 atoms): 1,567 to 2,513 s each on 4 vCPUs (AMD EPYC).", "r²SCAN relaxation of the glass in our DFT code, 6 runs (104 atoms): 155 to 322 s each on 16 vCPUs (AMD EPYC, Intel Xeon).", "levels of the glass in our DFT code, once with HSE06 and twice with dielectric-dependent PBE0, 6 runs (104 atoms): 269 to 443 s each on 16 vCPUs (AMD EPYC, Intel Xeon).", "melt and quench of the insulator on the channel with PET-MAD, 10 runs (281 atoms): 1,079 to 3,515 s each on 16 vCPUs (AMD EPYC).", "r²SCAN relaxation of the stack in our DFT code, 10 runs (371 atoms): 347 to 838 s each on 16 vCPUs (AMD EPYC, Intel Xeon)."]}